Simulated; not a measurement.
{"formula": "EuTiO3", "space_group": "Pm-3m", "property": "the elastic constants, and the bulk, shear and Young's moduli", "method": {"name": "small strains, starting from the crystal as relaxed in BLYP", "program": "our DFT code", "run_in": "BLYP", "as_run": ["Our DFT code strained the relaxed crystal, in BLYP."], "in_general": "The cell is strained slightly along each independent direction, its atoms are relaxed, and the elastic constants are read from the stresses, in the ground state's own method and magnetic order. The moduli are Hill's means for a dense polycrystal at 0 K. They say how a perfect crystal gives at first, and nothing of when it yields or breaks. Our DFT code, VASP or ABINIT gives the forces and stresses, and our own scripts fit the constants to them. Outside our DFT code they also relax the atoms, and they correct VASP's stress for its cutoff.", "caveats": ["The ground state's runs didn't search the filling of the open d or f shell, so a state of lower energy, perhaps with a gap, may have been missed."]}, "notes": ["Our DFT code strained the relaxed crystal, in BLYP."], "structure": {"cell": {"a": 3.966}, "sites": [["Eu", "1a", 0, 0, 0], ["Ti", "1b", 0.5, 0.5, 0.5], ["O", "3c", 0, 0.5, 0.5]], "relaxed_in": "BLYP", "starting_structure": "a measured one from the Crystallography Open Database"}, "values": {"bulk_modulus_in_GPa": 167, "shear_modulus_in_GPa": 94, "Young's_modulus_in_GPa": 238}, "notes_on_the_results": {"notes": ["Elastic constants in GPa (atoms relaxed under strains of about 2%): C₁₁ = 299, C₁₂ = 100, C₄₄ = 91.2.", "A polycrystal, by Hill's mean: bulk modulus 167 GPa, shear modulus 94.4 GPa, Young's modulus 238 GPa, Poisson's ratio 0.26."]}, "run_times": {"this_calculation": ["Our DFT code, BLYP relaxation in a fixed cell for the elastic constants, 3 runs (10 atoms, 12×12×12 k-mesh, spin-polarised, 1 step): 20 to 45 s each on 16 vCPUs (AMD EPYC), summing to 89 s."]}}